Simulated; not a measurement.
{"formula": "AgFeSe2", "space_group": "I-42d", "property": "relaxed structure and ground state", "method": {"name": "PBE+D3", "program": "dft", "in_general": "The crystal is relaxed with density functional theory in a plane-wave PAW code, using PBE+D3, with spin. That is PBE, a GGA functional, with the D3(BJ) correction for dispersion forces. DFT starts from a learned potential's guess (PET-MAD or PET-OMat) where that lies near the starting structure, and from the starting structure too where the guess goes far. A few collinear magnetic orders are tried wherever a moment survives, and the relaxation keeps the starting symmetry unless such an order lowers it. All this is at 0 K, for perfectly ordered crystals, without zero-point energy, spin–orbit coupling or a Hubbard U.", "caveats": ["The ground state's runs didn't search the filling of the open d or f shell, so a state of lower energy, perhaps with a gap, may have been missed."]}, "values": {"volume_Å3_per_atom": 22.94, "density_g_per_cm3": 5.82, "formation_energy_eV_per_atom": -0.151, "band_gap_eV": 0.0, "magnetic_order": "antiferromagnetic", "net_spin_moment_μB_per_formula_unit": 0.0, "largest_atomic_spin_moment_μB": 2.99}, "structure": {"cell": {"a": 5.844, "c": 10.746}, "sites": [["Ag", "4a", 0, 0, 0], ["Fe", "4b", 0, 0, 0.5], ["Se", "8d", 0.2907, 0.25, 0.125]], "relaxed_in": "PBE+D3", "starting_structure": "a calculated one from the Alexandria database", "before_relaxation": {"space_group": "I-42d", "cell": {"a": 5.92, "c": 11.084}, "sites": [["Ag", "4a", 0, 0, 0], ["Fe", "4b", 0, 0, 0.5], ["Se", "8d", 0.2869, 0.25, 0.125]]}}, "notes_on_the_results": {"notes": ["Relaxed AgFeSe₂: space group I-42d, 8 atoms in the primitive cell, 22.94 Å³ per atom, 5.82 g/cm³", "Neighbours: Ag has 4 Se at 2.61 Å [AgSe₄ tetrahedron, angles 105 to 118°]. Fe has 4 Se at 2.33 Å [FeSe₄ tetrahedron]. Se has 2 Fe at 2.33 Å (117° apart) and 2 Ag at 2.61 Å. The shortest Ag–Ag distance is 3.97 Å, Ag–Fe 3.97 Å and Fe–Fe 3.97 Å.", "Formation energy: −0.151 eV per atom, from fcc Ag (space group Fm-3m), ferromagnetic bcc Fe (space group Im-3m) and trigonal Se (space group P3_121).", "Magnetism: antiferromagnetic, with no net moment. Spins are opposed in all of the Fe–Fe pairs at 3.97 Å. The spins form alternating (001) layers, 2.7 Å apart. The moments within atomic spheres, whose radii are about 0.4 of each atom's shortest bond and so grow with it, are Fe ±2.99 μB.", "This is the lowest state found from 11 collinear starts. On the structure relaxed from parallel spins, rougher runs with fewer k-points give the states these energies in meV per Fe, by the share of Fe–Fe pairs that are opposed: this order (all at 3.94 Å and none at 5.87 Å), −408; 3/4 at 3.94 Å and half at 5.87 Å, −325; half at 3.94 Å and all at 5.87 Å, −213; half at 3.94 Å and none at 5.87 Å, −189; parallel, 0. With each relaxed and with the full k-points, this state lies 419 meV per Fe below parallel spins. The list leaves out further states, from −85 up.", "Band gap (PBE+D3): none, or under 0.05 eV, as the valence and conduction bands touch or nearly do. They are at most 0.02 eV apart, and the search goes no further. The density of states at the Fermi level, averaged over about 0.1 eV, is 0.05 per eV per atom."]}, "run_times": {"this_calculation": ["The learned potential PET-OMat, first guess at the structure, which DFT may not use (8 atoms): 9 s on 4 vCPUs (AMD EPYC).", "PBE+D3 single point, 13 runs: from 5 s (8 atoms, 75 k-points, spin-polarised, light settings) to 35 s (16 atoms, 100 k-points, spin-polarised, light settings) on 4 vCPUs (AMD EPYC), summing to 2.6 min.", "PBE+D3 single point, 3 runs (16 atoms, 108 k-points, spin-polarised, light settings): 16 to 23 s each on 16 vCPUs (AMD EPYC), summing to 56 s.", "PBE+D3 relaxation (8 atoms, 200 k-points, spin-polarised, 8 steps): 48 s on 4 vCPUs (AMD EPYC).", "PBE+D3 relaxation (8 atoms, 200 k-points, spin-polarised, 5 steps): 15 s on 16 vCPUs (Intel Xeon).", "PBE+D3 single point with band energies, 2 runs (8 atoms, 200 k-points, spin-polarised): 17 s (bands at 98 k-points) and 1.8 min (bands at 642 k-points) on 16 vCPUs (Intel Xeon).", "PBE+D3 single point with band energies (8 atoms, 200 k-points, bands at 22 k-points, spin-polarised): 17 s on 4 vCPUs (AMD EPYC).", "s-dftd3, D3 dispersion energies at several volumes (8 atoms): 1 s on 4 vCPUs (AMD EPYC).", "Together these used 68 vCPU-minutes."]}}